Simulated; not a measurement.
{"material": "amorphous SiO₂/largely crystalline HfO₂ with an oxide layer of 50% Ba and 50% La", "family": "dipole layers between amorphous silica and largely crystalline hafnia", "design": {"dopant": "Ba", "codopant": "La", "share": 50}, "added_cations_1e14_per_cm2": {"Ba": 3.63, "La": 3.63}, "method": "Learned potentials made this structure. NEP89 quenched the two films, and PET-MAD relaxed them, and then, with every mass set to 25 u, melted the middle of the stack at 5000 K, held it at 3200 K for 4.5 ps, cooled it to 1400 K in 9 ps and then to 100 K, and relaxed it. r²SCAN at 500 eV (PAW, Γ point, dipole correction) then relaxed it for up to 12 steps, towards 0.12 eV/Å. Atoms tagged 0 stayed where the potentials put them, and those tagged 2 moved as one body. The undoped stacks' and crystalline oxides' values were calculated beforehand in the DFT code, with the same PAW files. A threshold shift is the vacuum step of a blank, which is the same stack with a layer of HfO₂, less this stack's.", "check_against_measurements": "This method missed its check: for six elements, differences between mean shifts were 0.32 V off, where 0.25 was allowed and predicting no change gives 0.44. That supports a large change's direction, and not its size. The other quantities are unchecked. No measured shift was compared for Ba.", "limits": "There is no silicon channel, gate metal or fixed charge, and the layer was put at the interface by hand. The potentials have no explicit long-range electrostatics. PET-MAD's energies favour large dipoles more than r²SCAN's do, so it probably exaggerates differences between layers. The slab's free faces can set its gap. The melt's height is fixed by an assumed volume for each oxide, which the added thickness mostly repeats.", "note": "This is one small glass. Its step scatters from glass to glass by 0.6 to 1.2 V, depending on the layer, so only the mean of many is a prediction. A state's shares are as the DFT code divides it among the atoms, and another division would give other shares.", "zero_of_the_shifts": "The blank only adds HfO₂ to HfO₂, which should shift nothing, yet its vacuum step lies 0.26 ± 0.05 V from that of the stack with no layer, for an unknown cause. So the zero of these shifts is unsure by about that much, and those from the blank were mostly more negative than the measured ones.", "threshold_shift_of_all_cells_V": {"mean": -1.017, "standard_error": 0.071, "cells": 128, "mean_from_the_stack_with_no_layer": -0.752}, "r2SCAN": {"vacuum_step_hafnia_less_silica_eV": -1.168, "slab_gap_eV": 3.912, "highest_filled_state_shares": {"Si": 0.01, "O": 0.96, "Hf": 0.02, "La": 0.01, "Ba": 0.01}, "lowest_empty_state_shares": {"Si": 0.0, "O": 0.46, "Hf": 0.53, "La": 0.0, "Ba": 0.0}, "threshold_shift_V": -0.305, "largest_force_left_eV_per_angstrom": 0.094, "dopants": {"Ba": {"effective_coordination_number": 5.8, "oxygen_bond_angstrom": 2.741, "share_of_its_oxygens_on_Si": 0.36, "share_of_its_oxygens_on_Hf": 0.73}, "La": {"effective_coordination_number": 5.56, "oxygen_bond_angstrom": 2.418, "share_of_its_oxygens_on_Si": 0.47, "share_of_its_oxygens_on_Hf": 0.58}}, "Si_O_Si_bridges": 40, "oxygens_on_one_Si": 16, "O_O_bonds": 0}, "structure_from_the_learned_potentials": {"cell_angstrom": [10.5, 10.5, 29.0], "elements": "Si Si O O O O O Si O O Si O O O Si O O O Si O O Si Si O O O O Si O O O O Si O Si O Si O Si O O O O O Si O Si Si Si O O Si Si O O O O O O Si O O O O O Si O Si Si O Si O O O O Hf O Hf Hf Hf O O O O O O Hf Hf Hf O O O Hf Hf Hf O O O O O Hf O O O O Hf Hf O O Hf O Hf O O O Hf Hf O O O Hf Hf O O Hf O Hf Hf O Hf O Hf O O O O O O O O O O O O O La O O O Ba O La O Ba O O Ba O La Ba O La", "tags": "000111010100000011001001000110110001111011011111100000000101101100010110222122122112112112122112112122221111222212121212121111222122111111112222111111111111111111", "positions_angstrom": [[7.484, 8.54, 6.061], [7.099, 0.85, 6.05], [1.597, 6.34, 5.719], [7.956, 0.64, 11.266], [7.889, 4.362, 12.05], [7.242, 8.856, 10.287], [4.735, 9.194, 8.728], [2.204, 7.512, 11.09], [6.748, 2.186, 5.183], [10.148, 2.601, 11.494], [2.865, 2.581, 6.186], [6.34, 3.605, 7.294], [8.898, 7.745, 6.108], [1.711, 3.65, 5.749], [1.023, 4.974, 6.36], [5.766, 0.5, 6.949], [5.31, 4.939, 11.747], [1.615, 0.111, 17.211], [5.43, 6.338, 5.825], [4.28, 2.982, 5.546], [6.121, 2.555, 11.134], [6.027, 9.98, 8.2], [9.657, 0.68, 7.88], [9.973, 4.546, 9.695], [5.428, 6.012, 7.44], [2.886, 7.628, 7.676], [1.308, 4.886, 7.962], [3.743, 4.946, 11.267], [1.14, 6.519, 10.395], [9.919, 5.189, 6.169], [6.417, 0.647, 9.257], [1.826, 9.516, 15.027], [6.574, 5.019, 8.076], [10.076, 2.051, 8.674], [5.82, 3.424, 5.753], [1.593, 2.986, 9.87], [6.392, 0.982, 10.828], [3.575, 6.608, 11.227], [9.054, 7.553, 11.922], [6.456, 7.503, 5.395], [5.297, 0.105, 11.614], [9.078, 6.754, 10.51], [7.07, 8.876, 7.609], [10.067, 6.862, 12.982], [6.613, 4.14, 11.159], [6.648, 4.722, 9.635], [1.441, 0.528, 15.58], [5.56, 9.791, 15.065], [8.532, 9.794, 10.457], [3.097, 2.569, 7.785], [2.08, 8.963, 5.59], [1.762, 10.338, 6.42], [2.645, 7.499, 6.071], [8.332, 1.097, 7.07], [2.472, 10.2, 7.864], [7.482, 9.965, 5.249], [10.321, 6.966, 8.119], [2.602, 8.748, 10.101], [4.007, 6.961, 5.382], [10.27, 6.152, 9.591], [7.121, 9.825, 15.607], [2.395, 1.121, 5.665], [9.348, 10.116, 9.083], [3.558, 4.525, 9.663], [0.201, 0.15, 6.749], [9.241, 6.435, 6.998], [7.943, 5.784, 7.689], [10.461, 2.984, 9.977], [3.154, 8.936, 8.598], [9.533, 9.097, 11.563], [2.424, 3.781, 8.754], [5.884, 4.93, 5.097], [5.475, 4.212, 21.887], [5.478, 7.713, 21.88], [8.003, 0.719, 22.081], [7.973, 6.442, 18.614], [8.0, 7.717, 22.078], [4.219, 0.713, 23.464], [3.891, 7.036, 20.13], [9.468, 4.215, 23.476], [2.749, 7.71, 22.071], [4.464, 9.76, 16.323], [7.118, 4.4, 18.157], [0.228, 0.726, 21.882], [3.523, 2.997, 17.37], [8.597, 3.542, 14.779], [4.22, 4.211, 23.469], [4.57, 1.55, 16.437], [1.087, 7.625, 14.343], [5.509, 2.465, 23.844], [5.914, 1.074, 17.917], [0.224, 4.213, 21.893], [9.469, 7.716, 23.465], [2.76, 8.766, 16.987], [0.299, 7.559, 19.733], [3.069, 2.459, 23.898], [7.163, 7.781, 17.484], [6.91, 2.441, 20.287], [0.26, 9.468, 23.827], [0.862, 5.575, 14.896], [1.637, 9.464, 22.36], [0.227, 7.712, 21.882], [2.753, 0.716, 22.073], [3.07, 9.461, 23.885], [1.078, 7.767, 17.899], [1.316, 0.545, 19.238], [5.883, 4.076, 19.745], [2.608, 7.224, 15.755], [8.319, 5.971, 23.897], [9.472, 0.717, 23.467], [5.48, 0.723, 21.885], [1.633, 2.463, 22.372], [5.695, 3.03, 15.779], [5.508, 9.464, 23.831], [9.928, 5.827, 18.98], [6.885, 5.965, 22.369], [5.141, 0.831, 19.759], [8.0, 4.216, 22.09], [3.801, 8.026, 18.569], [3.07, 5.966, 23.895], [0.3, 6.106, 16.828], [6.887, 9.468, 22.368], [1.541, 2.486, 19.968], [4.231, 5.29, 19.272], [7.252, 4.247, 16.045], [1.367, 9.31, 20.24], [4.218, 7.71, 23.459], [1.632, 5.96, 22.372], [8.322, 9.466, 23.896], [2.744, 3.836, 18.932], [0.259, 5.968, 23.843], [6.885, 2.467, 22.374], [10.1, 7.838, 15.622], [0.074, 1.074, 15.02], [6.506, 9.792, 20.112], [1.992, 6.234, 20.267], [6.764, 5.93, 20.238], [1.948, 8.108, 12.535], [2.728, 1.506, 15.259], [8.943, 8.141, 19.403], [8.321, 2.466, 23.903], [5.508, 5.964, 23.836], [0.261, 2.463, 23.846], [2.749, 4.212, 22.087], [8.795, 5.705, 16.685], [9.924, 4.368, 13.101], [5.436, 8.549, 14.052], [3.402, 0.265, 19.103], [2.899, 4.16, 12.368], [3.304, 1.462, 12.688], [4.342, 2.771, 19.872], [7.867, 9.956, 18.245], [6.284, 5.702, 15.279], [8.358, 1.114, 13.948], [1.541, 4.749, 17.62], [9.891, 0.76, 18.808], [9.448, 3.2, 19.674], [5.255, 0.784, 14.502], [5.607, 8.21, 11.751], [3.584, 4.854, 15.283], [7.627, 7.564, 12.671], [7.729, 7.504, 15.158]]}, "structure_after_r2SCAN": {"cell_angstrom": [10.5, 10.5, 29.0], "elements": "Si Si O O O O O Si O O Si O O O Si O O O Si O O Si Si O O O O Si O O O O Si O Si O Si O Si O O O O O Si O Si Si Si O O Si Si O O O O O O Si O O O O O Si O Si Si O Si O O O O Hf O Hf Hf Hf O O O O O O Hf Hf Hf O O O Hf Hf Hf O O O O O Hf O O O O Hf Hf O O Hf O Hf O O O Hf Hf O O O Hf Hf O O Hf O Hf Hf O Hf O Hf O O O O O O O O O O O O O La O O O Ba O La O Ba O O Ba O La Ba O La", "tags": "000111010100000011001001000110110001111011011111100000000101101100010110222122122112112112122112112122221111222212121212121111222122111111112222111111111111111111", "positions_angstrom": [[7.484, 8.54, 6.061], [7.099, 0.85, 6.05], [1.597, 6.34, 5.719], [7.816, 0.674, 11.229], [7.792, 4.29, 12.067], [7.087, 8.986, 10.12], [4.735, 9.194, 8.728], [2.061, 7.526, 11.061], [6.748, 2.186, 5.183], [10.166, 2.632, 11.488], [2.865, 2.581, 6.186], [6.34, 3.605, 7.294], [8.898, 7.745, 6.108], [1.711, 3.65, 5.749], [1.023, 4.974, 6.36], [5.766, 0.5, 6.949], [5.224, 4.995, 11.701], [0.815, 0.44, 16.818], [5.43, 6.338, 5.825], [4.28, 2.982, 5.546], [6.006, 2.6, 11.103], [6.027, 9.98, 8.2], [9.657, 0.68, 7.88], [9.931, 4.536, 9.633], [5.428, 6.012, 7.44], [2.886, 7.628, 7.676], [1.308, 4.886, 7.962], [3.666, 4.988, 11.223], [1.024, 6.533, 10.364], [9.919, 5.189, 6.169], [6.324, 0.757, 9.176], [1.038, 9.811, 14.671], [6.574, 5.019, 8.076], [10.076, 2.051, 8.674], [5.82, 3.424, 5.753], [1.585, 2.983, 9.854], [6.26, 1.04, 10.743], [3.434, 6.634, 11.242], [8.8, 7.466, 11.791], [6.456, 7.503, 5.395], [5.117, 0.191, 11.48], [8.878, 6.744, 10.34], [7.07, 8.876, 7.609], [9.833, 6.733, 12.785], [6.522, 4.166, 11.148], [6.624, 4.744, 9.633], [0.74, 0.851, 15.182], [4.959, 10.086, 14.822], [8.418, 9.835, 10.427], [3.097, 2.569, 7.785], [2.08, 8.963, 5.59], [1.762, 10.338, 6.42], [2.645, 7.499, 6.071], [8.332, 1.097, 7.07], [2.472, 10.2, 7.864], [7.482, 9.965, 5.249], [10.321, 6.966, 8.119], [2.588, 8.747, 10.095], [4.007, 6.961, 5.382], [10.166, 6.145, 9.569], [6.493, 10.179, 15.435], [2.395, 1.121, 5.665], [9.321, 10.14, 9.097], [3.529, 4.56, 9.628], [0.201, 0.15, 6.749], [9.241, 6.435, 6.998], [7.943, 5.784, 7.689], [10.441, 3.004, 9.968], [3.154, 8.936, 8.598], [9.322, 9.022, 11.523], [2.405, 3.788, 8.734], [5.884, 4.93, 5.097], [4.652, 4.559, 21.548], [4.654, 8.06, 21.542], [7.18, 1.066, 21.742], [7.168, 6.848, 18.394], [7.177, 8.064, 21.739], [3.396, 1.059, 23.126], [3.166, 7.293, 19.836], [8.645, 4.562, 23.137], [1.926, 8.056, 21.732], [3.792, 10.064, 16.001], [6.368, 4.757, 17.922], [-0.595, 1.072, 21.544], [2.771, 3.387, 16.961], [8.091, 3.777, 14.88], [3.397, 4.558, 23.131], [3.851, 1.891, 16.103], [0.596, 7.819, 14.157], [4.686, 2.812, 23.505], [5.146, 1.41, 17.618], [-0.599, 4.56, 21.554], [8.646, 8.063, 23.126], [2.097, 9.139, 16.752], [-0.45, 7.925, 19.416], [2.246, 2.805, 23.56], [6.35, 8.117, 17.219], [6.098, 2.778, 19.954], [-0.563, 9.814, 23.488], [0.444, 5.765, 14.9], [0.814, 9.81, 22.021], [-0.597, 8.058, 21.544], [1.93, 1.063, 21.735], [2.247, 9.808, 23.546], [0.4, 7.99, 17.585], [0.52, 0.89, 18.85], [5.056, 4.397, 19.428], [2.156, 7.631, 15.504], [7.496, 6.318, 23.559], [8.649, 1.064, 23.129], [4.656, 1.07, 21.546], [0.81, 2.81, 22.034], [5.075, 3.33, 15.5], [4.685, 9.811, 23.493], [9.097, 6.215, 18.822], [6.062, 6.312, 22.031], [4.323, 1.138, 19.416], [7.177, 4.563, 21.751], [3.097, 8.386, 18.356], [2.247, 6.312, 23.557], [-0.459, 6.323, 16.65], [6.064, 9.814, 22.029], [0.782, 2.753, 19.674], [3.394, 5.574, 18.855], [6.602, 4.567, 15.861], [0.57, 9.691, 19.892], [3.394, 8.057, 23.121], [0.809, 6.307, 22.033], [7.498, 9.813, 23.557], [1.949, 4.1, 18.571], [-0.564, 6.314, 23.505], [6.062, 2.814, 22.036], [9.48, 7.982, 15.298], [-0.526, 1.579, 14.565], [5.679, 10.12, 19.808], [1.221, 6.584, 19.944], [5.812, 6.337, 19.908], [1.707, 8.151, 12.459], [2.1, 1.733, 14.886], [8.199, 8.554, 19.064], [7.498, 2.812, 23.565], [4.685, 6.311, 23.498], [-0.562, 2.809, 23.508], [1.926, 4.559, 21.748], [8.034, 6.087, 16.509], [9.75, 4.206, 13.308], [4.994, 8.837, 13.802], [2.618, 0.574, 18.606], [2.782, 4.215, 12.295], [2.788, 1.519, 12.312], [3.535, 3.063, 19.533], [7.089, 10.332, 17.966], [5.714, 5.982, 14.935], [7.511, 1.536, 13.823], [0.394, 4.744, 17.552], [9.116, 1.133, 18.408], [8.729, 3.587, 19.267], [4.66, 1.068, 14.224], [5.377, 8.332, 11.53], [3.203, 5.261, 14.871], [7.339, 7.537, 12.476], [7.125, 7.818, 14.952]]}, "run_times": ["melt and quench of 2 cells with the learned potential PET-MAD, 64 runs (162 atoms): 1,986 to 5,332 s each on 4 vCPUs (AMD EPYC, Intel Xeon).", "r²SCAN relaxation, 128 runs (162 atoms): 138 to 1,000 s each on 16 vCPUs (AMD EPYC, Intel Xeon).", "HSE06 single point, 4 runs (162 atoms): 457 to 751 s each on 16 vCPUs (AMD EPYC)."]}